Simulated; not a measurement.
{"formula": "Nd3Co3Ga", "space_group": "Cmcm", "property": "orbital make-up of the electronic states", "method": {"name": "r²SCAN, with Löwdin's projections of the states", "program": "our DFT code", "known_error": "In our tests on 61 crystals, our DFT code and VASP agreed within 0.05 eV on a centre and 1 point on a share nine times in ten, but another choice of orbitals often changes a share by 10 to 60% of itself, and typically moves a centre by 0.1 eV, or by 0.3 for an early metal's d and 0.7 for a metal's p."}, "notes": ["Our DFT code projects the states on free atoms' orbitals, made orthogonal by Löwdin's method, and our own script averages over energy, so counts and shares are approximate.", "A shell's centre is the mean energy of the middle 80% of its filled states, over all its element's atoms, and its marks are the means around their 10% and 90% points. Its count includes its share of the bonds, so a formally empty shell has one too.", "Energies are from the Fermi level, and states are counted down to −12 eV, or −17 for Nd 5d, Ga 4s and Ga 4p. A shell may have gaps between its marks, so its centre is a mean and needn't be a level. Weight in a distant band can pull a mark far out, and the centre too.", "Densities of states are of both spins, and are converged to about 5%, except beside narrow peaks and in dips. Those at the Fermi level are averaged over about 0.1 eV, so beside a steep edge they take in its tail.", "The rest of the states lies in shells that aren't named, such as most elements' outer s, or in no orbital, as between the atoms. Most metals' empty p shells aren't projected on, so their neighbours' counts and shares take in part of that weight.", "The d shell of Nd is wide enough to take in part of the neighbours' states, so its weight in the filled states and at the Fermi level can be too high.", "The remaining notes are on the crystal's structure and ground state.", "Nd is calculated as trivalent, with its 4f electrons held in the core, so their moment and levels are left out. Its PAW file is pslibrary's, regenerated with an added f projector that was set by agreement with VASP.", "r²SCAN puts the magnetic metals Cr, Fe and Co too low in energy beside many of their compounds, so one that has been made can seem unstable, most of all where that element is among its competing phases.", "r²SCAN can give a metal moments that are too large, or that the real one lacks, and can choose the wrong order."], "caution": "The crystal's structure or ground state is in some doubt; see the notes after the results.", "structure": {"cell": {"a": 4.307, "b": 10.706, "c": 12.68}, "sites": [["Nd", "4c", 0, -0.0216, 0.25], ["Nd", "8f", 0, 0.267, 0.1067], ["Co", "4c", 0, 0.6556, 0.25], ["Co", "8f", 0, 0.4369, 0.5852], ["Ga", "4a", 0, 0, 0]], "relaxed_in": "r²SCAN", "starting_structure": "a calculated one from the Materials Project"}, "values": {"filled_shells": {"Nd 5d": {"electrons_per_atom": 2.3, "centre_eV": -1.88, "lower_mark_eV": -4.2, "upper_mark_eV": -0.4}, "Co 3d": {"electrons_per_atom": 7.8, "centre_eV": -2.15, "lower_mark_eV": -3.5, "upper_mark_eV": -0.8}, "Ga 4s": {"electrons_per_atom": 1.2, "centre_eV": -6.81, "lower_mark_eV": -7.7, "upper_mark_eV": -3.2}, "Ga 4p": {"electrons_per_atom": 2.5, "centre_eV": -2.41, "lower_mark_eV": -4.5, "upper_mark_eV": -0.5}}, "states_at_the_fermi_level_per_eV_per_atom": 0.69, "mean_states_per_eV_per_atom_in_ranges_from_the_fermi_level": {"−1.5 to 0 eV": 1.04, "−0.3 to 0 eV": 0.61, "0 to 0.3 eV": 0.72, "0 to 1.5 eV": 1.09}, "shares_at_the_fermi_level_percent": {"Nd 5d": 40, "Co 3d": 36, "Ga 4p": 11, "Ga 4s": 1, "the rest": 12}, "states_at_the_fermi_level_per_eV_per_atom_of_its_element": {"Nd 5d": 0.64, "Co 3d": 0.58, "Ga 4s": 0.04, "Ga 4p": 0.54}}, "ground_state": {"method": "r²SCAN", "program": "our DFT code", "energy_above_hull_meV_per_atom": 62, "magnetic_order_without_4f_moments": "antiferromagnetic"}, "notes_on_the_results": {"notes": ["Within 1.5 eV of the Fermi level the density of states, per eV and atom and averaged over about 0.1 eV, is highest (1.44) at −0.90 eV. Within 1.5 eV of the Fermi level it is lowest (0.58) at −0.20 eV.", "The remaining notes are on the crystal's structure and ground state.", "The crystal's relaxation moved far from the starting structure."]}, "run_times": {"this_property": ["Our DFT code, r²SCAN single point with density of states (28 atoms, 96 k-points, 540-point k-mesh for the density of states, spin-polarised): 4.1 min on 16 vCPUs (AMD EPYC)."]}}